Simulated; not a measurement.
{"formula": "Ca3PbTi4O12", "space_group": "Pm", "property": "orbital make-up of the electronic states", "method": {"name": "r²SCAN, with Löwdin's projections of the states", "program": "our DFT code", "known_error": "In our tests on 61 crystals, our DFT code and VASP agreed within 0.05 eV on a centre and 1 point on a share nine times in ten, but another choice of orbitals often changes a share by 10 to 60% of itself, and typically moves a centre by 0.1 eV, or by 0.3 for an early metal's d and 0.7 for a metal's p."}, "notes": ["Our DFT code projects the states on free atoms' orbitals, made orthogonal by Löwdin's method, and our own script averages over energy, so counts and shares are approximate.", "A shell's centre is the mean energy of the middle 80% of its filled states, over all its element's atoms, and its marks are the means around their 10% and 90% points. Its count includes its share of the bonds, so a formally empty shell has one too.", "What a shell has below the lowest energy that is counted, as in the 2s bands of N, O and F, is left out, so its count can be short.", "Energies are from the valence-band top, and states are counted down to −12 eV, or −17 for Pb 6s. A shell may have gaps between its marks, so its centre is a mean and needn't be a level. Weight in a distant band can pull a mark far out, and the centre too.", "The shares of the highest filled and the lowest empty state are means over any states that are degenerate with them. Those within 0.3 eV can differ, since a flatter band nearby can outweigh that state.", "The rest of the states lies in shells that aren't named, such as most elements' outer s, or in no orbital, as between the atoms. Most metals' empty p shells aren't projected on, so their neighbours' counts and shares take in part of that weight.", "The empty d shell of Ca is projected on for the shares, and not for the counts.", "The d shell of Ca is wide enough to take in part of the neighbours' states, so its weight in the filled states can be too high.", "These states are calculated without spin–orbit coupling, which would split Pb 6p.", "The remaining notes are on the crystal's structure and ground state.", "The gap in r²SCAN is typically 20 to 30% too narrow, by our tests."], "values": {"filled_shells": {"Pb 6s": {"electrons_per_atom": 1.9, "centre_eV": -5.14, "lower_mark_eV": -7.5, "upper_mark_eV": -0.3}, "Pb 6p": {"electrons_per_atom": 0.9, "centre_eV": -3.72, "lower_mark_eV": -4.8, "upper_mark_eV": -1.6}, "Ti 3d": {"electrons_per_atom": 2.0, "centre_eV": -3.76, "lower_mark_eV": -4.8, "upper_mark_eV": -1.9}, "O 2p": {"electrons_per_atom": 5.0, "centre_eV": -2.78, "lower_mark_eV": -4.6, "upper_mark_eV": -1.2}}, "shares_within_0.3_eV_of_the_valence_band_top_percent": {"O 2p": 67, "Pb 6s": 25, "Ti 3d": 5, "Pb 6p": 1, "Ca 3d": 1, "the rest": 2}, "shares_within_0.3_eV_of_the_conduction_band_bottom_percent": {"Ti 3d": 91, "O 2p": 6, "Ca 3d": 1, "the rest": 1}, "shares_of_the_highest_filled_state_percent": {"O 2p": 60, "Pb 6s": 32, "Ti 3d": 5, "Pb 6p": 1, "the rest": 2}, "shares_of_the_lowest_empty_state_percent": {"Ti 3d": 95, "O 2p": 3, "Ca 3d": 1}}, "structure": {"cell": {"a": 5.446, "b": 7.686, "c": 5.499, "beta": 89.84}, "sites": [["Ca", "1a", 0, 0, 0], ["Ca", "1a", 0.4867, 0, 0.5082], ["Ca", "1b", 0.4921, 0.5, 0.5725], ["Pb", "1b", 0.9905, 0.5, 0.0458], ["Ti", "2c", 0.4939, 0.2442, 0.035], ["Ti", "2c", 0.9861, 0.2471, 0.5302], ["O", "1a", 0.5696, 0, 0.0803], ["O", "1a", 0.9266, 0, 0.5619], ["O", "1b", 0.0611, 0.5, 0.563], ["O", "1b", 0.452, 0.5, 0.0286], ["O", "2c", 0.2095, 0.2093, 0.2703], ["O", "2c", 0.2826, 0.2084, 0.7721], ["O", "2c", 0.7024, 0.2831, 0.3492], ["O", "2c", 0.7785, 0.2672, 0.8368]], "relaxed_in": "r²SCAN", "starting_structure": "a calculated one from the Materials Project"}, "ground_state": {"method": "r²SCAN", "program": "our DFT code", "energy_above_hull_meV_per_atom": 19, "magnetic_order": "none"}, "run_times": {"this_property": ["Our DFT code, r²SCAN single point with density of states, 2 runs (20 atoms, 100 k-points, 800-point k-mesh for the density of states): 1.7 to 2.0 min each on 16 vCPUs (Intel Xeon).", "Of these, the runs added for the analysis of the shells (methods run: r²SCAN) used 32 vCPU-minutes.", "Of these, the runs added for the analysis of the band edges (methods run: r²SCAN) used 27 vCPU-minutes.", "A calculation may also rest on runs that weren't added for it."]}}